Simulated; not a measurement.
{"formula": "Li2ZnSnSe4", "space_group": "Pc", "property": "relaxed structure and ground state", "method": {"name": "r²SCAN+D4", "program": "dft", "in_general": "The crystal is relaxed with density functional theory in a plane-wave PAW code, using r²SCAN+D4, with spin. That is r²SCAN, a meta-GGA functional, with the D4 correction for dispersion forces. DFT starts from a learned potential's guess (PET-MAD or PET-OMat) where that lies near the starting structure, and from the starting structure too where the guess goes far. A few collinear magnetic orders are tried wherever a moment survives, and the relaxation keeps the starting symmetry unless such an order lowers it. All this is at 0 K, for perfectly ordered crystals, without zero-point energy, spin–orbit coupling or a Hubbard U. D4 adds an attraction between pairs of atoms, whose strength goes by their elements, their numbers of neighbours and their estimated charges, and a term for triples. For many elements the pairs' strength can change abruptly with the number of neighbours, which put steps of up to 40 meV per atom in the energies of their measured crystals as we scaled the cells. Such steps turned up with Be, Na, Mg, K, Ca, Cr, Mn, Fe, Co, Ni, Rb, Sr, Tc, Ru, Pd, In, Sn, Cs, Ba, Eu, Re, Os, Tl and Pb, though seldom with some of them. Smaller ones, of up to about 7 meV per atom, also turned up with some of the other elements, most often Mo and W."}, "notes": ["The dispersion term of r²SCAN+D4 can change abruptly with an atom's number of neighbours. As we scaled measured crystals' cells, this put steps of up to 7 meV per atom in the energies of some with Sn. We didn't check this crystal or its elements' references for such a step. One could make its cell and energy wrong."], "structure": {"cell": {"a": 6.699, "b": 7.035, "c": 10.681, "beta": 128.79}, "sites": [["Li", "2a", 0, 0.1599, 0], ["Li", "2a", 0.2531, 0.3347, 0.7551], ["Zn", "2a", 0.7466, 0.3256, 0.2504], ["Sn", "2a", 0.4988, 0.1723, 0.5025], ["Se", "2a", 0.1153, 0.1817, 0.4985], ["Se", "2a", 0.3798, 0.3287, 0.2503], ["Se", "2a", 0.6275, 0.1685, 0.0075], ["Se", "2a", 0.8704, 0.3446, 0.7515]], "relaxed_in": "r²SCAN+D4", "starting_structure": "a measured one from the Crystallography Open Database", "before_relaxation": {"space_group": "Pc", "cell": {"a": 6.685, "b": 7.03, "c": 10.671, "beta": 128.74}, "sites": [["Li", "2a", 0, 0.159, 0], ["Li", "2a", 0.262, 0.3307, 0.766], ["Zn", "2a", 0.7396, 0.3249, 0.248], ["Sn", "2a", 0.4905, 0.1733, 0.4991], ["Se", "2a", 0.1115, 0.1819, 0.4969], ["Se", "2a", 0.3713, 0.329, 0.2493], ["Se", "2a", 0.6181, 0.165, 0.0036], ["Se", "2a", 0.8616, 0.343, 0.7473]]}}, "values": {"volume_Å3_per_atom": 24.52, "density_g_per_cm3": 4.35, "formation_energy_eV_per_atom": -0.943, "band_gap_eV": 2.09, "least_direct_gap_eV": 2.09, "magnetic_order": "none"}, "measured": ["Measured at an unlisted temperature: a = 6.685 Å, b = 7.030 Å, c = 10.671 Å and β = 128.74° (Zhang et al., Dalton Transactions, 2015; COD 7035178). The relaxed volume is 0.3% larger. In the measured cell, the relaxed fractional coordinates put every atom within 0.11 Å of its measured place."], "notes_on_the_results": {"notes": ["Relaxed Li₂ZnSnSe₄: space group Pc, 16 atoms in the primitive cell, 24.52 Å³ per atom, 4.35 g/cm³", "Neighbours: Li1 and Li2 have 4 Se at 2.52 to 2.57 Å [LiSe₄ tetrahedron, angles 106 to 114°]. Zn has 4 Se (1 at 2.44, 1 at 2.45 and 2 at 2.46 Å) [ZnSe₄ tetrahedron, angles 106 to 114°]. Sn has 4 Se (1 at 2.53 and 3 at 2.54 Å) [SnSe₄ tetrahedron]. Se1, Se2, Se3 and Se4 have 1 Zn at 2.44 to 2.46 Å, 2 Li at 2.52 to 2.57 Å and 1 Sn at 2.53 to 2.54 Å. The shortest Li–Zn distance is 4.00 Å.", "Formation energy: −0.943 eV per atom, from bcc Li (space group Im-3m), hcp Zn (space group P6_3/mmc), grey Sn (space group Fd-3m) and trigonal Se (space group P3_121).", "Magnetism: no moments survive from a start with parallel spins.", "Band gap (r²SCAN+D4): 2.09 eV, direct, at Γ."]}, "run_times": {"this_calculation": ["r²SCAN+D4 single point (16 atoms, 36 k-points, spin-polarised): 69 s on 4 vCPUs (Intel Xeon).", "r²SCAN+D4 single point (16 atoms, 96 k-points): 9 s on 16 vCPUs (AMD EPYC).", "r²SCAN+D4 relaxation (16 atoms, 36 k-points, 5 steps): 11 s on 16 vCPUs (AMD EPYC).", "r²SCAN+D4 single point with band energies (16 atoms, 36 k-points, bands at 90 k-points): 15 s on 16 vCPUs (AMD EPYC).", "r²SCAN+D4 single point with band energies (16 atoms, 36 k-points, bands at 6 k-points): 15 s on 4 vCPUs (AMD EPYC).", "Together these used 15 vCPU-minutes."]}}